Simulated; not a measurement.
{"material": "Ge₀.₉₆₈₇₅Sn₀.₀₃₁₂₅/Zn₀.₉₃₇₅Mg₀.₀₆₂₅Se on GaAs(110)", "family": "junctions between semiconductors of different families", "design": {"substrate": "GaAs", "face": "110", "first": "Ge0.96875Sn0.03125", "second": "Zn0.9375Mg0.0625Se"}, "junction": "Ge₀.₉₆₈₇₅Sn₀.₀₃₁₂₅/Zn₀.₉₃₇₅Mg₀.₀₆₂₅Se on GaAs(110)", "substrate": "GaAs", "face": "110", "method": "VASP. Each layer is strained to the substrate's lattice and relaxed in r²SCAN+rVV10. Its band edges are HSE06's, plus the shift that spin–orbit coupling gives the valence edge in r²SCAN. A superlattice of the two, relaxed in r²SCAN, lines them up. An alloy's conduction edge is the centre of its lowest unfolded valley. Its valence edge comes from the centre of its cell's three top levels, split again by the standard three-band formula, with its parents' calculated splitting under this strain and the cell's own strength of spin–orbit coupling.", "check_against_measurements": {"summary": "Against 14 measured junctions between families, the barrier for holes missed by 0.38 eV on average and by up to 0.75. Ten have germanium or its tin alloy as one side, six of them from one laboratory, and all ten steps came out too large in size. Only two join a III–V to a II–VI, and both came out about 0.2 eV too small. The other two, with silicon and copper chloride, came out 0.6 eV too small, and silicon-rich layers were left out of these rules after that was seen. Ten were measured on (001), where the offset depends on the interface's make-up, and all were calculated on (110). Barriers for electrons missed by 0.34 on average, their changes were no better than predicting none, and the gaps weren't scored.", "properties": {"barrier for holes": {"bar": "missed, with values 0.38 eV off on average against a bar of 0.34, though its error in a change is 0.17 where predicting no change has 0.49", "least_change_taken_as_resolved": "0.65 eV"}}, "failed": {"barrier for electrons": "an error in a change of 0.34 eV, against a bar of 0.17 and 0.33 for predicting no change"}}, "limits": "The atoms are at rest and the interfaces abrupt. Each layer is taken as coherent and uniform, whether or not it could be grown so. This method's gaps are mostly too small, by up to about 0.3 eV in cubic III–V compounds, 0.5 in cubic II–VI ones and 0.9 in ZnO, so it can close a narrow gap that is really open. Real interfaces between families mix and dope each other, which is left out. Against the centre of the top levels in cells of 256 atoms, in r²SCAN without spin–orbit coupling, an alloy's valence edge was mostly within 0.04 eV, but up to 0.12 too low in alloys of very unlike anions, whose highest, partly localised level lay up to 0.18 above it. The small cell also mixes the valleys, so the conduction edge can lie 0.3 eV above the cell's lowest level, and is then uncertain by about 0.1.", "definition": "A barrier is the step in energy that a carrier meets in passing from the first layer into the second, as the mean of the superlattice's two interfaces. For electrons it is the second layer's conduction edge less the first's, and for holes the first layer's valence edge less the second's.", "barriers_eV": {"HSE06": {"electrons": 0.107, "holes": 1.71}, "HSE06 with spin–orbit coupling": {"electrons": 0.107, "holes": 1.687}}, "alignment_as_calculated": "of type I, with both carriers in the first layer, though its smaller barrier is near enough to zero for the method's error to change the type", "first_layer": {"material": "Ge0.96875Sn0.03125", "cell": "one special quasirandom structure of 32 atoms", "unstrained_a_by_Vegards_law_A": 5.678, "mean_strain_in_plane_percent": -0.48, "strain_along_growth_axis_percent": 0.33, "mean_tensile_stress_in_plane_GPa": -0.9, "mean_bond_lengths_A": {"Ge–Ge": 2.446, "Ge–Sn": 2.568}, "band_gap_eV": {"HSE06": 0.676, "HSE06 with spin–orbit coupling": 0.579}, "HSE06_valleys_above_conduction_edge_eV": {"L": [0.09, 0.09, 0.0, 0.0], "Γ": [0.05], "Δ": [0.32, 0.32, 0.27], "X": [0.48, 0.48, 0.4]}, "splitting_of_top_two_valence_bands_from_its_parents_under_this_strain_eV": 0.04, "small_cells_own_highest_level_above_the_valence_edge_eV": 0.0, "structure_before_relaxing": {"cell_A": [[7.992, 0.0, 0.0], [0.0, 11.302, 0.0], [0.0, 0.0, 8.053]], "symbols": ["Ge", "Ge", "Ge", "Ge", "Ge", "Ge", "Ge", "Ge", "Ge", "Ge", "Ge", "Ge", "Ge", "Ge", "Ge", "Ge", "Ge", "Ge", "Ge", "Ge", "Ge", "Ge", "Ge", "Ge", "Ge", "Ge", "Ge", "Ge", "Ge", "Sn", "Ge", "Ge"], "positions_A": [[0.0, 0.0, 1.007], [0.0, 1.413, 3.02], [1.998, 2.826, 3.02], [1.998, 4.238, 1.007], [0.0, 0.0, 5.033], [0.0, 1.413, 7.046], [1.998, 2.826, 7.046], [1.998, 4.238, 5.033], [0.0, 5.651, 1.007], [0.0, 7.064, 3.02], [1.998, 8.476, 3.02], [1.998, 9.889, 1.007], [0.0, 5.651, 5.033], [0.0, 7.064, 7.046], [1.998, 8.476, 7.046], [1.998, 9.889, 5.033], [3.996, 0.0, 1.007], [3.996, 1.413, 3.02], [5.994, 2.826, 3.02], [5.994, 4.238, 1.007], [3.996, 0.0, 5.033], [3.996, 1.413, 7.046], [5.994, 2.826, 7.046], [5.994, 4.238, 5.033], [3.996, 5.651, 1.007], [3.996, 7.064, 3.02], [5.994, 8.476, 3.02], [5.994, 9.889, 1.007], [3.996, 5.651, 5.033], [3.996, 7.064, 7.046], [5.994, 8.476, 7.046], [5.994, 9.889, 5.033]]}, "structure_after_relaxing": {"cell_A": [[7.992, 0.0, 0.0], [0.0, 11.302, 0.0], [0.0, 0.0, 8.057]], "symbols": ["Ge", "Ge", "Ge", "Ge", "Ge", "Ge", "Ge", "Ge", "Ge", "Ge", "Ge", "Ge", "Ge", "Ge", "Ge", "Ge", "Ge", "Ge", "Ge", "Ge", "Ge", "Ge", "Ge", "Ge", "Ge", "Ge", "Ge", "Ge", "Ge", "Sn", "Ge", "Ge"], "positions_A": [[-0.0, 0.027, 1.023], [0.0, 1.409, 3.021], [1.981, 2.805, 3.021], [1.982, 4.212, 1.023], [0.0, 0.026, 5.019], [0.0, 1.411, 7.049], [1.998, 2.828, 7.049], [1.982, 4.212, 5.019], [0.0, 5.657, 1.008], [-0.0, 7.061, 3.021], [1.997, 8.477, 3.021], [1.982, 9.91, 1.022], [-0.0, 5.657, 5.035], [-0.0, 7.07, 7.049], [1.914, 8.557, 7.049], [1.982, 9.91, 5.02], [3.996, 0.004, 1.007], [3.996, 1.409, 3.021], [6.011, 2.805, 3.021], [6.01, 4.212, 1.023], [3.996, 0.004, 5.035], [3.996, 1.41, 7.049], [5.994, 2.828, 7.049], [6.01, 4.212, 5.019], [3.996, 5.577, 1.093], [3.996, 7.053, 3.021], [5.995, 8.477, 3.021], [6.01, 9.91, 1.022], [3.996, 5.577, 4.949], [3.996, 7.058, 7.049], [6.078, 8.557, 7.049], [6.01, 9.91, 5.02]]}}, "second_layer": {"material": "Zn0.9375Mg0.0625Se", "cell": "one special quasirandom structure of 32 atoms", "unstrained_a_by_Vegards_law_A": 5.665, "mean_strain_in_plane_percent": -0.25, "strain_along_growth_axis_percent": 0.2, "mean_tensile_stress_in_plane_GPa": -0.3, "mean_bond_lengths_A": {"Mg–Se": 2.527, "Zn–Se": 2.446}, "band_gap_eV": {"HSE06": 2.493, "HSE06 with spin–orbit coupling": 2.373}, "HSE06_valleys_above_conduction_edge_eV": {"Γ": [0.0], "L": [1.23, 1.23, 1.2, 1.2], "X": [1.34, 1.34, 1.33], "Δ": [1.47, 1.47, 1.45]}, "splitting_of_top_two_valence_bands_from_its_parents_under_this_strain_eV": 0.017, "small_cells_own_highest_level_above_the_valence_edge_eV": -0.0, "structure_before_relaxing": {"cell_A": [[7.992, 0.0, 0.0], [0.0, 11.302, 0.0], [0.0, 0.0, 8.023]], "symbols": ["Zn", "Se", "Zn", "Se", "Zn", "Se", "Zn", "Se", "Zn", "Se", "Zn", "Se", "Zn", "Se", "Zn", "Se", "Zn", "Se", "Zn", "Se", "Zn", "Se", "Zn", "Se", "Zn", "Se", "Zn", "Se", "Zn", "Se", "Mg", "Se"], "positions_A": [[0.0, 0.0, 1.003], [0.0, 1.413, 3.009], [1.998, 2.826, 3.009], [1.998, 4.238, 1.003], [0.0, 0.0, 5.015], [0.0, 1.413, 7.02], [1.998, 2.826, 7.02], [1.998, 4.238, 5.015], [0.0, 5.651, 1.003], [0.0, 7.064, 3.009], [1.998, 8.476, 3.009], [1.998, 9.889, 1.003], [0.0, 5.651, 5.015], [0.0, 7.064, 7.02], [1.998, 8.476, 7.02], [1.998, 9.889, 5.015], [3.996, 0.0, 1.003], [3.996, 1.413, 3.009], [5.994, 2.826, 3.009], [5.994, 4.238, 1.003], [3.996, 0.0, 5.015], [3.996, 1.413, 7.02], [5.994, 2.826, 7.02], [5.994, 4.238, 5.015], [3.996, 5.651, 1.003], [3.996, 7.064, 3.009], [5.994, 8.476, 3.009], [5.994, 9.889, 1.003], [3.996, 5.651, 5.015], [3.996, 7.064, 7.02], [5.994, 8.476, 7.02], [5.994, 9.889, 5.015]]}, "structure_after_relaxing": {"cell_A": [[7.992, 0.0, 0.0], [0.0, 11.302, 0.0], [0.0, 0.0, 8.028]], "symbols": ["Zn", "Se", "Zn", "Se", "Zn", "Se", "Zn", "Se", "Zn", "Se", "Zn", "Se", "Zn", "Se", "Zn", "Se", "Zn", "Se", "Zn", "Se", "Zn", "Se", "Zn", "Se", "Zn", "Se", "Zn", "Se", "Zn", "Se", "Mg", "Se"], "positions_A": [[0.018, 0.02, 1.013], [0.009, 1.428, 3.01], [1.998, 2.828, 3.01], [1.998, 4.218, 1.009], [0.018, 0.02, 5.007], [0.002, 1.411, 7.024], [1.998, 2.825, 7.024], [1.998, 4.218, 5.012], [0.013, 5.635, 1.012], [-0.001, 7.058, 3.01], [1.998, 8.474, 3.01], [1.998, 9.884, 1.003], [0.013, 5.635, 5.009], [0.05, 7.011, 7.024], [1.998, 8.471, 7.024], [1.998, 9.884, 5.018], [3.978, 0.02, 1.013], [3.987, 1.428, 3.01], [5.994, 2.828, 3.01], [5.994, 4.234, 1.004], [3.978, 0.02, 5.007], [3.994, 1.411, 7.024], [5.994, 2.826, 7.024], [5.994, 4.234, 5.017], [3.983, 5.635, 1.012], [3.997, 7.058, 3.01], [5.994, 8.48, 3.01], [5.994, 9.947, 1.063], [3.983, 5.635, 5.009], [3.946, 7.011, 7.024], [5.994, 8.495, 7.024], [5.994, 9.947, 4.958]]}}, "superlattice_before_relaxing": {"cell_A": [[7.992, 0.0, 0.0], [0.0, 11.302, 0.0], [0.0, 0.0, 32.168]], "symbols": ["Ge", "Ge", "Ge", "Ge", "Ge", "Ge", "Ge", "Ge", "Ge", "Ge", "Ge", "Ge", "Ge", "Ge", "Ge", "Ge", "Ge", "Ge", "Ge", "Ge", "Ge", "Ge", "Ge", "Ge", "Ge", "Ge", "Ge", "Ge", "Ge", "Sn", "Ge", "Ge", "Ge", "Ge", "Ge", "Ge", "Ge", "Ge", "Ge", "Ge", "Ge", "Ge", "Ge", "Ge", "Ge", "Ge", "Ge", "Ge", "Ge", "Ge", "Ge", "Ge", "Ge", "Ge", "Ge", "Ge", "Ge", "Ge", "Ge", "Ge", "Ge", "Sn", "Ge", "Ge", "Zn", "Se", "Zn", "Se", "Zn", "Se", "Zn", "Se", "Zn", "Se", "Zn", "Se", "Zn", "Se", "Zn", "Se", "Zn", "Se", "Zn", "Se", "Zn", "Se", "Zn", "Se", "Zn", "Se", "Zn", "Se", "Zn", "Se", "Mg", "Se", "Zn", "Se", "Zn", "Se", "Zn", "Se", "Zn", "Se", "Zn", "Se", "Zn", "Se", "Zn", "Se", "Zn", "Se", "Zn", "Se", "Zn", "Se", "Zn", "Se", "Zn", "Se", "Zn", "Se", "Zn", "Se", "Zn", "Se", "Mg", "Se"], "positions_A": [[-0.0, 0.027, 1.023], [-0.0, 1.409, 3.021], [1.981, 2.805, 3.021], [1.982, 4.212, 1.023], [-0.0, 0.026, 5.019], [-0.0, 1.411, 7.049], [1.998, 2.828, 7.049], [1.982, 4.212, 5.019], [-0.0, 5.657, 1.008], [-0.0, 7.061, 3.021], [1.997, 8.477, 3.021], [1.982, 9.91, 1.022], [-0.0, 5.657, 5.035], [-0.0, 7.07, 7.049], [1.914, 8.557, 7.049], [1.982, 9.91, 5.02], [3.996, 0.004, 1.007], [3.996, 1.409, 3.021], [6.011, 2.805, 3.021], [6.01, 4.212, 1.023], [3.996, 0.004, 5.035], [3.996, 1.41, 7.049], [5.994, 2.828, 7.049], [6.01, 4.212, 5.019], [3.996, 5.577, 1.093], [3.996, 7.053, 3.021], [5.995, 8.477, 3.021], [6.01, 9.91, 1.022], [3.996, 5.577, 4.949], [3.996, 7.058, 7.049], [6.078, 8.557, 7.049], [6.01, 9.91, 5.02], [-0.0, 0.027, 9.08], [-0.0, 1.409, 11.078], [1.981, 2.805, 11.078], [1.982, 4.212, 9.08], [-0.0, 0.026, 13.076], [-0.0, 1.411, 15.106], [1.998, 2.828, 15.106], [1.982, 4.212, 13.076], [-0.0, 5.657, 9.064], [-0.0, 7.061, 11.078], [1.997, 8.477, 11.078], [1.982, 9.91, 9.079], [-0.0, 5.657, 13.091], [-0.0, 7.07, 15.106], [1.914, 8.557, 15.106], [1.982, 9.91, 13.077], [3.996, 0.004, 9.064], [3.996, 1.409, 11.078], [6.011, 2.805, 11.078], [6.01, 4.212, 9.08], [3.996, 0.004, 13.092], [3.996, 1.41, 15.106], [5.994, 2.828, 15.106], [6.01, 4.212, 13.076], [3.996, 5.577, 9.15], [3.996, 7.053, 11.078], [5.995, 8.477, 11.078], [6.01, 9.91, 9.079], [3.996, 5.577, 13.006], [3.996, 7.058, 15.106], [6.078, 8.557, 15.106], [6.01, 9.91, 13.077], [0.018, 0.02, 17.126], [0.009, 1.428, 19.123], [1.998, 2.828, 19.123], [1.998, 4.218, 17.122], [0.018, 0.02, 21.12], [0.002, 1.411, 23.137], [1.998, 2.825, 23.137], [1.998, 4.218, 21.125], [0.013, 5.635, 17.125], [7.991, 7.058, 19.123], [1.998, 8.474, 19.123], [1.998, 9.884, 17.116], [0.013, 5.635, 21.122], [0.05, 7.011, 23.137], [1.998, 8.471, 23.137], [1.998, 9.884, 21.131], [3.978, 0.02, 17.126], [3.987, 1.428, 19.123], [5.994, 2.828, 19.123], [5.994, 4.234, 17.117], [3.978, 0.02, 21.12], [3.994, 1.411, 23.137], [5.994, 2.826, 23.137], [5.994, 4.234, 21.13], [3.983, 5.635, 17.125], [3.997, 7.058, 19.123], [5.994, 8.48, 19.123], [5.994, 9.947, 17.176], [3.983, 5.635, 21.122], [3.946, 7.011, 23.137], [5.994, 8.495, 23.137], [5.994, 9.947, 21.071], [0.018, 0.02, 25.154], [0.009, 1.428, 27.151], [1.998, 2.828, 27.151], [1.998, 4.218, 25.15], [0.018, 0.02, 29.148], [0.002, 1.411, 31.165], [1.998, 2.825, 31.165], [1.998, 4.218, 29.152], [0.013, 5.635, 25.153], [7.991, 7.058, 27.151], [1.998, 8.474, 27.151], [1.998, 9.884, 25.144], [0.013, 5.635, 29.15], [0.05, 7.011, 31.165], [1.998, 8.471, 31.165], [1.998, 9.884, 29.159], [3.978, 0.02, 25.154], [3.987, 1.428, 27.151], [5.994, 2.828, 27.151], [5.994, 4.234, 25.145], [3.978, 0.02, 29.148], [3.994, 1.411, 31.165], [5.994, 2.826, 31.165], [5.994, 4.234, 29.157], [3.983, 5.635, 25.153], [3.997, 7.058, 27.151], [5.994, 8.48, 27.151], [5.994, 9.947, 25.204], [3.983, 5.635, 29.15], [3.946, 7.011, 31.165], [5.994, 8.495, 31.165], [5.994, 9.947, 29.099]]}, "superlattice_after_relaxing": {"cell_A": [[7.992, 0.0, 0.0], [0.0, 11.302, 0.0], [0.0, 0.0, 32.168]], "symbols": ["Ge", "Ge", "Ge", "Ge", "Ge", "Ge", "Ge", "Ge", "Ge", "Ge", "Ge", "Ge", "Ge", "Ge", "Ge", "Ge", "Ge", "Ge", "Ge", "Ge", "Ge", "Ge", "Ge", "Ge", "Ge", "Ge", "Ge", "Ge", "Ge", "Sn", "Ge", "Ge", "Ge", "Ge", "Ge", "Ge", "Ge", "Ge", "Ge", "Ge", "Ge", "Ge", "Ge", "Ge", "Ge", "Ge", "Ge", "Ge", "Ge", "Ge", "Ge", "Ge", "Ge", "Ge", "Ge", "Ge", "Ge", "Ge", "Ge", "Ge", "Ge", "Sn", "Ge", "Ge", "Zn", "Se", "Zn", "Se", "Zn", "Se", "Zn", "Se", "Zn", "Se", "Zn", "Se", "Zn", "Se", "Zn", "Se", "Zn", "Se", "Zn", "Se", "Zn", "Se", "Zn", "Se", "Zn", "Se", "Zn", "Se", "Zn", "Se", "Mg", "Se", "Zn", "Se", "Zn", "Se", "Zn", "Se", "Zn", "Se", "Zn", "Se", "Zn", "Se", "Zn", "Se", "Zn", "Se", "Zn", "Se", "Zn", "Se", "Zn", "Se", "Zn", "Se", "Zn", "Se", "Zn", "Se", "Zn", "Se", "Mg", "Se"], "positions_A": [[-0.001, 0.02, 1.124], [0.009, 1.59, 2.991], [1.991, 2.991, 3.046], [2.005, 4.27, 0.978], [0.001, 0.201, 5.0], [0.004, 1.583, 7.032], [2.003, 2.996, 7.064], [1.982, 4.381, 5.04], [0.011, 5.663, 1.141], [-0.002, 7.247, 3.024], [1.997, 8.657, 3.043], [2.008, 9.94, 0.964], [-0.0, 5.822, 5.028], [0.001, 7.237, 7.041], [1.916, 8.721, 7.059], [1.979, 10.079, 5.038], [4.003, 0.039, 1.147], [3.995, 1.598, 3.038], [6.009, 2.989, 3.02], [5.993, 4.286, 0.952], [4.0, 0.162, 5.034], [3.998, 1.576, 7.04], [5.994, 2.994, 7.059], [6.017, 4.369, 5.028], [3.992, 5.681, 1.105], [4.004, 7.253, 2.98], [6.0, 8.674, 3.049], [5.99, 9.945, 0.967], [4.002, 5.732, 4.893], [4.0, 7.22, 7.005], [6.08, 8.722, 7.071], [6.018, 10.076, 5.052], [0.003, 0.192, 9.056], [0.002, 1.57, 11.053], [1.983, 2.969, 11.084], [1.985, 4.38, 9.089], [0.0, 0.2, 13.053], [-0.0, 1.459, 15.148], [1.996, 2.857, 14.983], [1.984, 4.403, 13.069], [0.002, 5.82, 9.048], [0.001, 7.221, 11.055], [1.997, 8.636, 11.081], [1.985, 10.074, 9.086], [0.001, 5.843, 13.075], [-0.002, 7.138, 15.155], [1.931, 8.583, 15.001], [1.985, 10.087, 13.073], [3.997, 0.169, 9.049], [3.997, 1.574, 11.055], [6.012, 2.968, 11.083], [6.01, 4.38, 9.086], [3.996, 0.182, 13.064], [3.994, 1.461, 15.147], [5.994, 2.857, 14.988], [6.009, 4.402, 13.071], [3.998, 5.747, 9.122], [3.997, 7.219, 11.057], [5.997, 8.637, 11.081], [6.011, 10.078, 9.091], [3.996, 5.771, 13.003], [3.997, 7.073, 15.229], [6.06, 8.584, 14.989], [6.007, 10.089, 13.068], [0.002, 0.014, 17.06], [0.002, 1.251, 19.178], [1.984, 2.643, 19.129], [1.961, 4.109, 17.146], [0.012, -0.148, 21.164], [-0.006, 1.255, 23.164], [1.99, 2.665, 23.128], [1.993, 4.059, 21.117], [-0.004, 5.644, 17.034], [7.987, 6.9, 19.156], [1.987, 8.31, 19.134], [1.98, 9.823, 17.16], [0.008, 5.478, 21.143], [0.045, 6.853, 23.156], [1.992, 8.314, 23.135], [1.999, 9.731, 21.136], [3.991, -0.011, 17.037], [3.99, 1.266, 19.144], [6.004, 2.643, 19.151], [6.024, 4.103, 17.156], [3.979, -0.132, 21.137], [3.991, 1.256, 23.152], [5.989, 2.672, 23.133], [5.989, 4.082, 21.133], [3.992, 5.51, 17.21], [3.991, 6.908, 19.218], [5.994, 8.31, 19.094], [6.009, 9.827, 17.136], [3.976, 5.475, 21.184], [3.941, 6.856, 23.182], [5.989, 8.327, 23.11], [5.988, 9.785, 21.045], [0.011, -0.138, 25.177], [0.003, 1.271, 27.166], [1.994, 2.663, 27.13], [1.992, 4.059, 25.141], [0.02, -0.141, 29.158], [0.002, 1.315, 31.158], [2.001, 2.798, 31.256], [1.997, 4.041, 29.125], [0.009, 5.478, 25.172], [7.991, 6.907, 27.166], [1.995, 8.326, 27.136], [1.995, 9.733, 25.136], [0.021, 5.453, 29.144], [0.083, 6.9, 31.146], [2.009, 8.468, 31.243], [1.998, 9.735, 29.128], [3.98, -0.135, 25.168], [3.99, 1.273, 27.163], [5.994, 2.672, 27.133], [5.99, 4.08, 25.138], [3.977, -0.139, 29.158], [3.999, 1.316, 31.165], [5.996, 2.804, 31.236], [5.998, 4.074, 29.124], [3.977, 5.473, 25.185], [3.994, 6.91, 27.164], [5.994, 8.328, 27.12], [5.991, 9.784, 25.172], [3.979, 5.442, 29.122], [3.921, 6.894, 31.109], [5.995, 8.36, 31.127], [5.994, 9.795, 29.06]]}, "run_times": ["r²SCAN+rVV10 relaxation of a strained layer in VASP, 2 runs (32 atoms): 1,540 to 2,249 s each on 16 vCPUs (AMD EPYC).", "r²SCAN and HSE06 levels of a strained layer in VASP, 2 runs (32 atoms): 1,865 to 3,306 s each on 16 vCPUs (AMD EPYC).", "r²SCAN levels of a strained layer, without and with spin–orbit coupling, in VASP, 2 runs (32 atoms): 905 to 1,308 s each on 16 vCPUs (AMD EPYC).", "r²SCAN relaxation of the superlattice in VASP (128 atoms): 2,785 s on 60 vCPUs (Intel Xeon)."]}